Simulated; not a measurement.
{"series": "The ions of B(OEt)X2, in the gas", "what_changes": "the ligand X", "about": "These values are gathered from the members' own records, and the series may have further members that aren't given here. A pair of members is compared in the methods that have both. The methods disagree on it if two put it in opposite orders, each by more than any stated margin, and it's otherwise too close to tell if one is within that margin. Signs are counted likewise. A percentage is null where the mean size is within the margin. Agreement between methods doesn't show that they're right.", "quantities": [{"quantity": "the vertical ionisation energy, in eV", "methods_and_checks": ["Single points in PySCF, in a triple-zeta basis with diffuse functions (quadruple zeta for CCSD(T)), on ωB97X-D3(BJ) structures, with a shared spin–orbit shift and, unless the value is vertical, zero-point energy. A member may never have been made. The check that follows covers only the members that are marked as within it. On 58 measured vertical ionisation energies of main-group molecules (all closed-shell, and mostly halides, hydrides and organics), ωB97M-V is off by a mean of 0.14 eV (1.3%), which passes the limit of 3% that was set beforehand, as do its trends."], "members": [{"member": "BH2(OEt) (X = H)", "ωB97M-V": 11.14, "PBE0-D3(BJ)": 10.9, "r²SCAN-D4": 10.66, "B2GP-PLYP-D3(BJ)": 11.3, "CCSD(T)": 11.38}, {"member": "BMe2(OEt) (X = Me)", "ωB97M-V": 10.29, "PBE0-D3(BJ)": 10.03, "r²SCAN-D4": 9.78, "B2GP-PLYP-D3(BJ)": 10.25, "CCSD(T)": 10.47}, {"member": "BCl2(OEt) (X = Cl)", "ωB97M-V": 11.34, "PBE0-D3(BJ)": 10.93, "r²SCAN-D4": 10.62, "B2GP-PLYP-D3(BJ)": 11.34, "CCSD(T)": 11.54}], "agreement": {"margin": 0.05, "all methods": {"on_each_member's_sign": {"agree": 3, "disagree": 0}, "on_each_pair's_order": {"agree": 2, "disagree": 0, "too_close_to_tell": 1}}, "PBE0-D3(BJ) against ωB97M-V": {"on_each_member's_sign": {"agree": 3, "disagree": 0}, "on_each_pair's_order": {"agree": 2, "disagree": 0, "too_close_to_tell": 1}, "mean_difference": -0.303, "mean_absolute_difference_as_percent_of_the_mean_size": 2.8, "mean_absolute_difference_in_changes_between_members_as_percent_of_their_mean_size": 16.2}, "r²SCAN-D4 against ωB97M-V": {"on_each_member's_sign": {"agree": 3, "disagree": 0}, "on_each_pair's_order": {"agree": 2, "disagree": 0, "too_close_to_tell": 1}, "mean_difference": -0.57, "mean_absolute_difference_as_percent_of_the_mean_size": 5.2, "mean_absolute_difference_in_changes_between_members_as_percent_of_their_mean_size": 22.9}, "B2GP-PLYP-D3(BJ) against ωB97M-V": {"on_each_member's_sign": {"agree": 3, "disagree": 0}, "on_each_pair's_order": {"agree": 2, "disagree": 0, "too_close_to_tell": 1}, "mean_difference": 0.04, "mean_absolute_difference_as_percent_of_the_mean_size": 0.6, "mean_absolute_difference_in_changes_between_members_as_percent_of_their_mean_size": 19.0}, "CCSD(T) against ωB97M-V": {"on_each_member's_sign": {"agree": 3, "disagree": 0}, "on_each_pair's_order": {"agree": 3, "disagree": 0}, "mean_difference": 0.207, "mean_absolute_difference_as_percent_of_the_mean_size": 1.9, "mean_absolute_difference_in_changes_between_members_as_percent_of_their_mean_size": 5.7}}}, {"quantity": "the adiabatic ionisation energy, in eV", "methods_and_checks": ["Single points in PySCF, in a triple-zeta basis with diffuse functions (quadruple zeta for CCSD(T)), on ωB97X-D3(BJ) structures, with a shared spin–orbit shift and, unless the value is vertical, zero-point energy. A member may never have been made. Each ion has the lowest form that any start reached. Other isomers weren't searched for, and may lie lower. The check that follows covers only the members that are marked as within it. On 34 measured adiabatic ionisation energies of main-group molecules (mostly small hydrides, halides and alkyls, and none of Ga, In, Sn or Zn), ωB97M-V is off by a mean of 0.16 eV (1.6%), which passes the limit of 3% that was set beforehand, as do its trends."], "members": [{"member": "BH2(OEt) (X = H)", "ωB97M-V": 10.1, "PBE0-D3(BJ)": 9.89, "r²SCAN-D4": 9.7, "B2GP-PLYP-D3(BJ)": 10.19, "CCSD(T)": 10.33}, {"member": "BMe2(OEt) (X = Me)", "ωB97M-V": 9.46, "PBE0-D3(BJ)": 9.27, "r²SCAN-D4": 9.1, "B2GP-PLYP-D3(BJ)": 9.43, "CCSD(T)": 9.59}, {"member": "BCl2(OEt) (X = Cl)", "ωB97M-V": 10.61, "PBE0-D3(BJ)": 10.37, "r²SCAN-D4": 10.17, "B2GP-PLYP-D3(BJ)": 10.73, "CCSD(T)": 10.84}], "agreement": {"margin": 0.05, "all methods": {"on_each_member's_sign": {"agree": 3, "disagree": 0}, "on_each_pair's_order": {"agree": 3, "disagree": 0}}, "PBE0-D3(BJ) against ωB97M-V": {"on_each_member's_sign": {"agree": 3, "disagree": 0}, "on_each_pair's_order": {"agree": 3, "disagree": 0}, "mean_difference": -0.213, "mean_absolute_difference_as_percent_of_the_mean_size": 2.1, "mean_absolute_difference_in_changes_between_members_as_percent_of_their_mean_size": 4.3}, "r²SCAN-D4 against ωB97M-V": {"on_each_member's_sign": {"agree": 3, "disagree": 0}, "on_each_pair's_order": {"agree": 3, "disagree": 0}, "mean_difference": -0.4, "mean_absolute_difference_as_percent_of_the_mean_size": 4.0, "mean_absolute_difference_in_changes_between_members_as_percent_of_their_mean_size": 7.0}, "B2GP-PLYP-D3(BJ) against ωB97M-V": {"on_each_member's_sign": {"agree": 3, "disagree": 0}, "on_each_pair's_order": {"agree": 3, "disagree": 0}, "mean_difference": 0.06, "mean_absolute_difference_as_percent_of_the_mean_size": 0.8, "mean_absolute_difference_in_changes_between_members_as_percent_of_their_mean_size": 13.0}, "CCSD(T) against ωB97M-V": {"on_each_member's_sign": {"agree": 3, "disagree": 0}, "on_each_pair's_order": {"agree": 3, "disagree": 0}, "mean_difference": 0.197, "mean_absolute_difference_as_percent_of_the_mean_size": 2.0, "mean_absolute_difference_in_changes_between_members_as_percent_of_their_mean_size": 8.7}}}, {"quantity": "the peak of the total cross section for ionisation by electrons, in Å²", "methods_and_checks": ["The binary-encounter-Bethe (BEB) model, on PySCF's Hartree–Fock orbitals with its threshold moved to DFT's ionisation energy, or on G₀W₀'s levels from ωB97X-D3(BJ). Both have core potentials beyond Ne. On 13 measured peak cross sections of main-group molecules (etchants, CO2 and halides of Si, Ga, Ge and Sn), BEB on Hartree–Fock's levels is off by a mean of 1.54 Å² (20.6%), and it misses the limits that were set beforehand (20% in values, 50% in their differences, and 85% of those with the right sign). On those 13, BEB on G₀W₀'s levels is off by 22.7%, and misses the limits too. On 7 more (alcohols, oxides of nitrogen and C2H2), which are too few to judge, the two are off by 12.5% and 20.6%, or 16.1% and 19.5% with a rough value for SiMe4."], "members": [{"member": "BH2(OEt) (X = H)", "BEB on Hartree–Fock's levels": 9.02, "BEB on G₀W₀'s levels": 9.82}, {"member": "BMe2(OEt) (X = Me)", "BEB on Hartree–Fock's levels": 14.3, "BEB on G₀W₀'s levels": 15.8}, {"member": "BCl2(OEt) (X = Cl)", "BEB on Hartree–Fock's levels": 13.9, "BEB on G₀W₀'s levels": 15.4}], "agreement": {"BEB on G₀W₀'s levels against BEB on Hartree–Fock's levels": {"on_each_member's_sign": {"agree": 3, "disagree": 0}, "on_each_pair's_order": {"agree": 3, "disagree": 0}, "mean_difference": 1.27, "mean_absolute_difference_as_percent_of_the_mean_size": 10.2, "mean_absolute_difference_in_changes_between_members_as_percent_of_their_mean_size": 13.3}}}, {"quantity": "the mean static electronic polarisability, in Å³", "methods_and_checks": ["ωB97M-V without its VV10 term, in PySCF, with all electrons in x2c-TZVPPall and diffuse functions. The polarisability is the electronic part alone, from the dipole in small static fields. The check that follows covers only the members that are marked as within it. On 16 measured polarisabilities (of hydrides, halides, three metallocenes and OsO4), ωB97M-V is off by a mean of 0.31 Å³ (3.6%), which passes the limit of 6% that was set beforehand, as do its trends."], "members": [{"member": "BH2(OEt) (X = H)", "ωB97M-V": 6.87}, {"member": "BMe2(OEt) (X = Me)", "ωB97M-V": 10.5}, {"member": "BCl2(OEt) (X = Cl)", "ωB97M-V": 10.5}]}]}